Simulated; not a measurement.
{"formula": "HfVAs", "space_group": "Pnma", "property": "orbital make-up of the electronic states", "method": {"name": "r²SCAN, with Löwdin's projections of the states", "program": "our DFT code", "known_error": "In our tests on 61 crystals, our DFT code and VASP agreed within 0.05 eV on a centre and 1 point on a share nine times in ten, but another choice of orbitals often changes a share by 10 to 60% of itself, and typically moves a centre by 0.1 eV, or by 0.3 for an early metal's d and 0.7 for a metal's p."}, "notes": ["Our DFT code projects the states on free atoms' orbitals, made orthogonal by Löwdin's method, and our own script averages over energy, so counts and shares are approximate.", "A shell's centre is the mean energy of the middle 80% of its filled states, over all its element's atoms, and its marks are the means around their 10% and 90% points. Its count includes its share of the bonds, so a formally empty shell has one too.", "Energies are from the Fermi level, and states are counted down to −17 eV. A shell may have gaps between its marks, so its centre is a mean and needn't be a level. Weight in a distant band can pull a mark far out, and the centre too.", "Densities of states are of both spins, and are converged to about 5%, except beside narrow peaks and in dips. Those at the Fermi level are averaged over about 0.1 eV, so beside a steep edge they take in its tail.", "The rest of the states lies in shells that aren't named, such as most elements' outer s, or in no orbital, as between the atoms. Most metals' empty p shells aren't projected on, so their neighbours' counts and shares take in part of that weight.", "These states are calculated without spin–orbit coupling, which would split Hf 5d."], "caution": "The crystal's structure or ground state is in some doubt; see the notes after the results.", "values": {"filled_shells": {"Hf 5d": {"electrons_per_atom": 3.3, "centre_eV": -2.93, "lower_mark_eV": -8.1, "upper_mark_eV": -0.8}, "V 3d": {"electrons_per_atom": 4.0, "centre_eV": -1.93, "lower_mark_eV": -4.9, "upper_mark_eV": -0.7}, "As 4s": {"electrons_per_atom": 1.4, "centre_eV": -12.77, "lower_mark_eV": -13.5, "upper_mark_eV": -10.7}, "As 4p": {"electrons_per_atom": 3.7, "centre_eV": -4.96, "lower_mark_eV": -6.7, "upper_mark_eV": -3.2}}, "states_at_the_fermi_level_per_eV_per_atom": 0.37, "mean_states_per_eV_per_atom_in_ranges_from_the_fermi_level": {"−1.5 to 0 eV": 0.57, "−0.3 to 0 eV": 0.36, "0 to 0.3 eV": 0.45, "0 to 1.5 eV": 0.9}, "shares_at_the_fermi_level_percent": {"V 3d": 55, "Hf 5d": 34, "As 4p": 5, "As 4s": 1, "the rest": 5}, "states_at_the_fermi_level_per_eV_per_atom_of_its_element": {"Hf 5d": 0.38, "V 3d": 0.61, "As 4s": 0.007, "As 4p": 0.057}}, "structure": {"cell": {"a": 6.738, "b": 3.561, "c": 8.078}, "sites": [["Hf", "4c", 0.0442, 0.25, 0.1672], ["V", "4c", 0.1279, 0.25, 0.5584], ["As", "4c", 0.2567, 0.25, 0.861]], "relaxed_in": "r²SCAN", "starting_structure": "a calculated one, made by putting other elements into a structure from the Materials Project or the Crystallography Open Database and relaxing it with the learned potential PET-OMat"}, "ground_state": {"method": "r²SCAN", "program": "our DFT code", "energy_above_hull_meV_per_atom": 0, "magnetic_order": "antiferromagnetic", "kind_of_order_is_decided_in_this_method": false}, "notes_on_the_results": {"notes": ["Within 1.5 eV of the Fermi level the density of states, per eV and atom and averaged over about 0.1 eV, is highest (1.36) at +1.00 eV. Within 1.5 eV of the Fermi level it is lowest (0.32) at −0.50 eV.", "The remaining notes are on the crystal's structure and ground state.", "The magnetic order is undecided, since the lowest states are too close to rank with confidence. Only some starts reach its moments, and DFT often gives such a metal moments that the real one lacks, so this one's may not be real."]}, "run_times": {"this_property": ["Our DFT code, r²SCAN single point with density of states (12 atoms, 300 k-points, 1,440-point k-mesh for the density of states, spin-polarised): 3.5 min on 16 vCPUs (AMD EPYC)."]}}